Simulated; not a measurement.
{"formula": "MnCoGe", "space_group": "P4/nmm", "property": "altermagnetism and spin splitting", "method": {"name": "r²SCAN", "program": "dft", "known_error": "Its classing of a given order agreed with a second analysis for all 137 antiferromagnets in our tests, so it is as sure as the calculated order and structure."}, "notes": ["In the calculated order, spins are opposed in all of the Mn–Mn pairs at 3.43 Å and in none at 3.74 Å. The real crystal's pattern can be another.", "The remaining notes are on the crystal's structure and ground state.", "r²SCAN puts the magnetic metals Cr, Fe and Co too low in energy beside many of their compounds, so one that has been made can seem unstable, most of all where that element is among its competing phases.", "r²SCAN can give a metal moments that are too large, or that the real one lacks, and can choose the wrong order.", "r²SCAN's large moments on Mn made several metals' volumes over 5% too large in our tests."], "caution": "The crystal's structure or ground state is in some doubt; see the notes after the results.", "structure": {"origin_choice": 2, "cell": {"a": 3.738, "c": 5.885}, "sites": [["Mn", "2c", 0.25, 0.25, 0.3144], ["Co", "2a", 0.75, 0.25, 0], ["Ge", "2c", 0.25, 0.25, 0.7561]], "relaxed_in": "r²SCAN", "starting_structure": "a calculated one from the Alexandria database"}, "values": {"is_altermagnet": false, "largest_spin_moment_within_a_sphere_μB": 3.77}, "measured": ["Measured on MnCoGe (hexagonal Ni2In-type, P63/mmc): ordered moment 2.4 μB (for Mn, NMR)."], "ground_state": {"method": "r²SCAN", "program": "dft", "energy_above_hull_meV_per_atom": 45, "magnetic_order": "antiferromagnetic"}, "notes_on_the_results": {"notes": ["It isn't an altermagnet, since a translation takes one spin's atoms to the other's, which makes the two spins' bands the same at every k-point. None of the orders that were searched is one.", "The remaining notes are on the crystal's structure and ground state.", "The crystal lies 45 meV per atom above another structure of this formula, one built by analogy with a form of MnRhGe, in space group Ima2.", "Another structure of this formula, one from the Materials Project in space group Pnma, lies 24 meV per atom below the crystal."]}}